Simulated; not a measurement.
{"formula": "Na3Ca3AlAs4", "space_group": "P6_3mc", "property": "band gap under pressure", "method": {"name": "r²SCAN+rVV10, from cells of slightly less and more volume with the shape and atoms relaxed, at 0 K", "program": "dft", "known_error": "In our tests of r²SCAN on nine mostly stiff crystals without moments, the gap's dE/d ln V was on average 1.0 eV from the measured one and its dE/dP 7 meV per GPa, though a soft crystal's error per GPa can be many times that."}, "notes": ["The remaining notes are on the crystal's structure and ground state.", "The gap in r²SCAN+rVV10 is typically 20 to 30% too narrow, by our tests."], "caution": "Some of these results are doubtful; see the notes after them.", "structure": {"cell": {"a": 9.355, "c": 7.165}, "sites": [["Na", "6c", 0.1364, 0.8636, 0], ["Ca", "6c", 0.4752, 0.5248, 0.3289], ["Al", "2b", "1/3", "2/3", 0.7067], ["As", "2b", "1/3", "2/3", 0.0563], ["As", "6c", 0.1899, 0.8101, 0.6005]], "relaxed_in": "r²SCAN+rVV10", "starting_structure": "a measured one from the Crystallography Open Database"}, "values": {"gap_slope_with_pressure_meV_per_GPa": -16.6, "gap_slope_with_log_volume_eV": 0.69, "least_direct_gap_slope_with_log_volume_eV": 0.69, "hydrostatic_bulk_modulus_GPa": 41.7}, "ground_state": {"method": "r²SCAN+rVV10", "program": "dft", "energy_above_hull_meV_per_atom": 0, "band_gap_eV": 1.25, "magnetic_order": "none"}, "notes_on_the_results": {"notes": ["With 2% less and more volume (steps of 0.02 in ln V), and the shape and atoms relaxed, the pressure changes by +0.87 and −0.80 GPa, which is a bulk modulus of 41.7 GPa. Each 1% of volume changes a by 0.33% and c by 0.33%.", "The r²SCAN+rVV10 gap changes by −17 meV when squeezed and by +11 meV when stretched, so dE/d ln V is 0.69 eV and dE/dP is −16.6 meV per GPa.", "The gap stays direct, so the least direct gap has nearly the same slope.", "A slope of under 1 eV in the volume is within the method's error, so even its sign is unsure."]}, "run_times": {"this_property": ["r²SCAN+rVV10 relaxation in a fixed cell, 5 runs (22 atoms, 96 k-points): from 16 s (1 step) to 35 s (4 steps) on 16 vCPUs (AMD EPYC), summing to 2.1 min.", "r²SCAN+rVV10 single point with band energies, 3 runs (22 atoms, 36 k-points, bands at 18 k-points): 11 to 15 s each on 16 vCPUs (AMD EPYC), summing to 38 s.", "Together these used 44 vCPU-minutes."]}}